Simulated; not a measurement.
{"film": "amorphous Ga₂O₃", "defect": "one added H", "method": "Plane-wave PAW DFT in VASP 6.6.1, with the potentials In_d, Ga_d_GW, Zn, O and H, at 450 eV, in a periodic amorphous cell of about 72 metal atoms, made self-consistent at the one k-point (¼, ¼, ¼). Each run begins with a rough one in PBEsol, which in a charged cell gives a BRMIX warning, as it starts from neutral atoms. Every run is a single point at a structure that r²SCAN relaxed in our DFT code, in a cell that a learned potential had quenched. A defect's structure is a minimum from a search about one site. It needn't be the lowest there, nor its charge the stable one. The cell has one defect for about 100 O, and a uniform background cancels any charge. Its O are matched to the perfect film's by the least movement, which also names any vacant site, and a distance from the defect is from the nearest of that site and its H. r²SCAN and LAK are meta-GGAs, and HSE06 is a screened hybrid. A quadrupole coupling, as NMR sees it, is C_Q = eQV_zz/h, where V_zz is the largest principal value in size of the electric field gradient at the nucleus, with the atoms at rest and no spin. η is that tensor's asymmetry, from 0 to 1, and near 1 the sign of C_Q means little. Q is 2.85783 for ²H, −25.58 for ¹⁷O, 772 for ¹¹⁵In, 107 for ⁷¹Ga and 122 for ⁶⁷Zn, in mb (Pyykkö, Mol. Phys. 116, 1328, 2018), the last good to 8%. The cores are frozen, so their polarisation is left out. The atoms described are any H, any hydroxyl's O, the nearest metal to any H on metal and, where electrons are trapped, the nearby metal or pair of metals whose spheres gain most s electrons in r²SCAN. Beside an H, those must also match the metals that hold the electrons in our DFT code. If that leaves no O or no metal, the most changed one is added, which is that within 4 Å whose 1s level the defect moves most, up or down. In, Ga and Zn count as bonded to O within 2.65, 2.35 and 2.5 Å, and to H within 2.45, 2.2 and 2.25, and H to O within 1.3.", "film's_making": "The film is modelled by 8 cubic, periodic and stoichiometric cells of 180 atoms, with no surface and no hydrogen of their own. A learned potential cooled each from a melt, at 10 K/ps from 1,900 to 700 K, at no pressure. r²SCAN relaxed the cells to zero pressure, though a cube keeps a shear stress of about 1 GPa, and aged them: it put a vacancy (neutral, and +2) or a proton at each O, or a hydride beside each metal atom, relaxed, undid that and relaxed again, and kept any form that was over 0.04 eV lower with no O–O or metal–metal bond. A wider search can still find lower ones. A sputtered or ALD film isn't made so, and its structure may differ.", "known_errors": "Against PySCF's r²SCAN with all electrons in 11 small molecules, the gradients at In, Ga and Zn were on average 10 to 12% too small with the usual potentials, and 2 to 4% with semicore ones, which free the next s and p shells. With either they were about 4% too small at O, and 3% too large at H. In four cells of amorphous InGaZnO₄, semicore potentials raised In's by 10%, Ga's by 9% and Zn's by 4%. No value here is corrected for that. In five defects' cells with the usual potentials, a cutoff of 600 eV or four k-points moved an element's in r²SCAN by under 1% on average. No larger cell was tried, and no second code has repeated a film.", "lab_check": "Against seven measured couplings of Zn, Ga and O in crystalline oxides and hydroxides, r²SCAN's median miss was 20%, which misses our bar of 15%, LAK's 20% and HSE06's 18%. r²SCAN's were 20 to 26% too small at three Ga, 43% at the one Zn, and up to 17% too large at three O. With semicore potentials, which we tried afterwards, its median miss was 18%. We found none at In or H, or in a film.", "series": "Quadrupole couplings: added H atoms in amorphous Ga₂O₃", "cell": {"name": "cell 4, site 104", "atoms_with_no_defect": "Ga72 O108", "side_Å": 12.82, "film's_density_g/cm³": 5.26}, "charge": "+1", "hydrogen_is": "a hydroxyl", "atoms_within_4_Å_of_the_defect_or_described_below,_by_their_numbers_in_this_cell,_xyz_in_Å": "H 180: 0.00 0.00 0.00; O 148: -0.18 -0.49 -0.86; O 156: 0.01 0.76 1.32; Ga 56: -1.91 -1.03 -0.50; Ga 35: 1.61 1.54 0.65; O 86: 1.26 1.80 -1.19; O 155: 2.56 0.05 0.14; Ga 32: 0.66 -2.22 -1.13; O 134: -2.43 -0.15 0.99; Ga 46: -1.76 1.53 1.64; Ga 64: 0.46 -0.39 2.81; Ga 65: 2.22 0.44 -1.96; O 99: -1.21 -2.73 -0.73; O 117: 1.53 -2.76 0.46; O 104: 1.80 -1.32 -2.34; O 92: -0.54 -1.96 2.54; O 97: -2.31 2.61 0.22; Ga 54: 3.05 -1.59 0.87; O 160: -3.16 -0.44 -1.75; O 137: 2.29 -1.25 2.67; O 157: -1.09 0.12 -3.60; O 84: 1.55 1.22 3.30; Ga 48: 0.20 -3.48 1.76; O 162: 1.96 3.17 1.41", "about_this_form": ["The film doesn't go back once this defect is undone, so its changes include a lasting rearrangement."], "nuclei": [{"nucleus": "²H of atom 180", "is": "a hydroxyl's H", "neighbours_(and_how_many_O_each_metal_has)": "nearest O at 1.008 and 1.52 Å; its O has Ga at 1.85 Å (4 O), Ga at 1.94 Å (5 O)", "C_Q_MHz": {"r²SCAN": 0.172, "LAK": 0.168, "HSE06": 0.173}, "η": {"r²SCAN": 0.1, "LAK": 0.11, "HSE06": 0.1}}, {"nucleus": "¹⁷O of atom 148", "is": "a hydroxyl's O", "neighbours_(and_how_many_O_each_metal_has)": "Ga at 1.85 Å (4 O), Ga at 1.94 Å (5 O); H at 1.008 Å", "from_the_defect_Å": 1.01, "in_the_perfect_film": "Ga at 1.91 Å (5 O), Ga at 1.94 Å (5 O), Ga at 1.96 Å (5 O)", "moved_from_there_Å": 1.93, "in_the_perfect_film_in_r²SCAN": {"C_Q_MHz": 4.9, "η": 0.42}, "C_Q_MHz": {"r²SCAN": 4.69, "LAK": 4.64, "HSE06": 4.77}, "η": {"r²SCAN": 0.61, "LAK": 0.73, "HSE06": 0.6}}, {"nucleus": "⁷¹Ga of atom 48", "is": "the most changed metal within 4 Å", "neighbours": "O at 1.86, 1.89, 1.93, 1.96 and 2.00 Å; nearest metal Ga at 2.86 Å", "from_the_defect_Å": 3.91, "in_the_perfect_film": "O at 1.88, 1.98, 1.98, 1.99, 2.02 and 2.04 Å; nearest metal Ga at 2.81 Å", "moved_from_there_Å": 0.18, "in_the_perfect_film_in_r²SCAN": {"C_Q_MHz": -13.0, "η": 0.05}, "C_Q_MHz": {"r²SCAN": -20.7, "LAK": -20.8, "HSE06": -21.6}, "η": {"r²SCAN": 0.76, "LAK": 0.76, "HSE06": 0.76}}], "other_atoms_within_4_Å": {"columns": "the atom (and its neighbours), its distance from the defect in Å, C_Q in MHz in the perfect film in r²SCAN, the same here in r²SCAN, LAK and HSE06, and η here in r²SCAN", "rows": ["O 156 (Ga3) 1.52 5.91 4.64 4.47 4.75 0.38", "Ga 56 (4 O, was 5 O) 2.23 17.1 -20.0 -20.0 -20.7 0.88", "Ga 35 (4 O) 2.32 15.1 -21.7 -21.7 -22.6 0.52", "O 86 (Ga3) 2.50 4.85 5.54 5.24 5.70 0.18", "O 155 (Ga3) 2.56 -4.57 5.07 4.79 5.21 0.79", "Ga 32 (5 O) 2.57 17.1 14.3 14.3 14.8 0.39", "O 134 (Ga3) 2.62 5.78 5.08 4.75 5.26 0.78", "Ga 46 (5 O) 2.85 -9.1 -6.9 -6.8 -7.2 0.39", "Ga 64 (5 O) 2.88 -16.9 -17.8 -18.0 -18.5 0.48", "Ga 65 (5 O) 2.99 -17.6 -20.6 -20.8 -21.2 0.47", "O 99 (Ga3, was Ga4) 3.07 -1.84 3.25 2.95 3.45 0.40", "O 117 (Ga4) 3.19 2.67 2.77 2.65 2.89 0.42", "O 104 (Ga3) 3.23 7.18 6.21 5.86 6.39 0.12", "O 92 (Ga3) 3.25 5.86 5.37 5.04 5.54 0.40", "O 97 (Ga3) 3.49 4.88 4.80 4.43 5.08 0.26", "Ga 54 (5 O) 3.54 -3.3 10.5 10.6 10.8 0.33", "O 160 (Ga3) 3.64 5.13 5.22 4.89 5.42 0.37", "O 137 (Ga4) 3.73 -1.13 -1.27 -1.27 -1.30 0.99", "O 157 (Ga3) 3.77 6.00 6.01 5.66 6.16 0.22", "O 84 (Ga4) 3.84 -3.07 -3.05 -2.97 -3.11 0.29", "O 162 (Ga3) 3.99 5.79 5.57 5.28 5.74 0.45"]}, "run_times": ["r²SCAN ground state, with core levels and field gradients, in VASP, 2 runs (180 to 181 atoms): 483 to 859 s each on 16 vCPUs (AMD EPYC, Intel Xeon).", "LAK ground state, with core levels and field gradients, in VASP (181 atoms): 675 s on 16 vCPUs (AMD EPYC).", "HSE06 ground state, with core levels and field gradients, in VASP (181 atoms): 3,165 s on 16 vCPUs (AMD EPYC)."]}